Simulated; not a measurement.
{"layers_of": "cod", "formula": "C8H12", "series": "Only the coverage changes.", "abbreviations": {"cod": "1,5-cyclooctadiene, C8H12"}, "face": "Cu(111)", "about": "Part of a network of reactions for the thermal atomic layer deposition of Cu on itself. The slab was cut from the crystal at rev-vdW-DF2's lattice (a = 3.608 Å), and is 6.2 Å thick, with its lowest 50% of atoms held. In rev-vdW-DF2's tests of this slab with Cl, CO and an adatom, a finer k-mesh than the energies' moved an energy of adsorption by up to 0.02 eV (1.4%), a wider cell (where the site was the same) by 0.03 eV (2.2%), and more held layers by 0.04 eV (3.0%), where the percentages are of those energies' mean size.", "method": "Plane-wave PAW DFT in our DFT code. rev-vdW-DF2 made the structures and vibrations, from starts that learned potentials proposed, and r²SCAN+rVV10, optB88-vdW and RPBE are single points on those structures. optB88-vdW is close kin to rev-vdW-DF2, so their agreement shows little. RPBE has no dispersion, so it binds large fragments too weakly, to the slab and to each other. A star marks what is adsorbed. Energies are electronic, with no zero-point energy unless they say so. PET-MAD ran with D3 dispersion. The slab is Cu64, with its lowest 32 atoms held, in a cell of 0.90 nm² by 27.5 Å, with a dipole correction. Its k-mesh is 2×2 shifted for structures and 4×4 shifted for energies, which are extrapolated from a Gaussian smearing of 0.2 eV. Each energy had a search for lower electronic states. rev-vdW-DF2's also tested for a magnet, and the other methods have spin only where it found one. Each layer is the lowest that was found with every copy whole and touching the slab, and with no atom of the slab over about 1.8 Å from its site. It has to repeat with the cell, so an order that doesn't fit is missed. Copies may not come within bonding distance, of about 1.25 single bonds, except by metal, Si or B atoms, or as bare P. Nothing here tests a layer against breaking up, or against a compound of the film. The cell holds only a few copies, and some counts can't pack evenly in it. So where the binding jumps, and by how much, depends on the cell as well as on the ligand. ", "known_errors": ["Against 9 binding energies of H, O and small molecules on Ru, Rh and Ir, derived from measurements, the mean absolute error was 0.33 eV (29% of the mean size) in rev-vdW-DF2, 0.49 (43%) in r²SCAN+rVV10, 0.33 (29%) in optB88-vdW and 0.29 (25%) in RPBE. In rev-vdW-DF2, all of them were too strong. RPBE's error is mostly that of NH₃ and two alkanes, which it binds too weakly or not at all. In rev-vdW-DF2, 7 differences between them of over 0.2 eV (0.61 on average) were 25% off, and 100% had the right sign. So rev-vdW-DF2 missed our pass mark (0.2 eV and 25%, with differences under 50% off and 85% right in sign). Trends between faces are barely tested. No measured case had a halogen, a precursor or a large ligand, or was on Mo or a compound.", "Against the 7 densest layers seen in vacuum on Ru and Rh, the mean absolute error was 0.10 of a layer (17% of the mean size) in rev-vdW-DF2, 0.14 (23%) in r²SCAN+rVV10, 0.10 (17%) in optB88-vdW and 0.08 (14%) in RPBE. Ours end where one more molecule binds by under 30 kT, partly at assumed temperatures, and Cl's and Br's were 56% and 31% too dense in rev-vdW-DF2, though slow sticking may limit the measured ones. Against 2 measured falls of binding with coverage on Ru, the mean absolute error was 0.18 eV (41% of the mean size) in rev-vdW-DF2, 0.15 (34%) in r²SCAN+rVV10, 0.18 (40%) in optB88-vdW and 0.07 (16%) in RPBE. So rev-vdW-DF2 met our pass mark (20% in the layers, and 0.2 eV and 50% in the falls). No measured case was of a large ligand, or on Mo or a compound.", "For 42 random fragments and faces, a search twice as long from another seed differed by 0.010 eV a copy on average over 216 counts (4% of their mean change with coverage), and 0.24 at worst, where no atom of the slab had moved by over 0.8 Å. Where one had, it was 0.037 eV a copy on average over 69 counts (11% of their mean change with coverage), and 0.23 at worst.", "In 54 random cases with no spin in the narrower cells, VASP's r²SCAN+rVV10 gave the changes in a copy's mean energy with coverage within 0.011 eV of this program's on average (2.4% of their mean size), and 0.05 eV at worst."], "search": "At each count the learned potential PET-MAD began 48 to 96 relaxations, of ordered and random arrangements and of changes to the lowest. Another learned potential also ranked the lowest, with short anneals. DFT relaxed up to 5 of each count, and a lower one may exist.", "reaction": "cod(g) → cod*", "how_to_read": "A further copy's energy is the mean for those added since the row before. Structures have z from the clean slab's highest atom, and leave out H. Distances between copies leave out H.", "clean_face_in_rev-vdW-DF2": {"sides_Å": [[10.2, 0.0], [-5.1, 8.84]], "repeats_of_its_smallest_cell": 16, "work_function_eV": 5.02, "highest_atoms_Å": "Cu -0.03 1.49 -2.06; Cu -1.30 3.70 -2.06; Cu -2.58 5.91 -2.06; Cu -3.85 8.12 -2.06; Cu 2.52 1.49 -2.06; Cu 1.25 3.70 -2.06; Cu -0.03 5.91 -2.06; Cu -1.30 8.12 -2.06; Cu 5.08 1.49 -2.06; Cu 3.80 3.70 -2.06; Cu 2.52 5.91 -2.06; Cu 1.25 8.12 -2.06; Cu 7.63 1.49 -2.06; Cu 6.35 3.70 -2.06; Cu 5.07 5.91 -2.06; Cu 3.80 8.12 -2.06; Cu 1.24 0.75 0.00; Cu -0.03 2.96 0.00; Cu -1.31 5.17 0.00; Cu -2.58 7.38 0.00; Cu 3.80 0.75 0.00; Cu 2.52 2.96 0.00; Cu 1.24 5.17 0.00; Cu -0.03 7.38 0.00; Cu 6.35 0.75 0.00; Cu 5.07 2.96 0.00; Cu 3.80 5.17 0.00; Cu 2.52 7.38 0.00; Cu 8.90 0.75 0.00; Cu 7.62 2.96 0.00; Cu 6.35 5.17 0.00; Cu 5.07 7.38 0.00"}, "layers": [{"copies": 1, "per_nm²": 1.1, "each_further_copy_eV": {"rev-vdW-DF2": -0.71, "r²SCAN+rVV10": -0.95, "optB88-vdW": -0.85, "RPBE": 0.46, "range": "1.41 eV, 190% of their mean size (0.24 eV without RPBE)", "signs": "differ, but only by RPBE's"}, "in_rev-vdW-DF2": {"copies_by_their_bonds": {"no bond to the slab": 1}, "mean_bader_charge_e": 0.01, "work_function_eV": 4.12, "largest_move_of_a_slab_atom_Å": 0.04, "structure_Å": "C 1.75 6.63 2.95; C 2.97 7.14 3.20; C 3.34 8.33 4.05; C 3.18 9.70 3.38; C 1.81 10.13 2.96; C 0.59 9.62 3.22; C 0.23 8.43 4.08; C 0.38 7.06 3.38"}}, {"copies": 2, "per_nm²": 2.2, "each_further_copy_eV": {"rev-vdW-DF2": -0.7, "r²SCAN+rVV10": -0.84, "optB88-vdW": -0.9, "RPBE": 0.6, "range": "1.50 eV, 197% of their mean size (0.20 eV without RPBE)", "signs": "differ, but only by RPBE's"}, "mean_of_all_copies_eV": {"rev-vdW-DF2": -0.7, "r²SCAN+rVV10": -0.89, "optB88-vdW": -0.88, "RPBE": 0.53}, "in_rev-vdW-DF2": {"copies_by_their_bonds": {"no bond to the slab": 2}, "to_the_nearest_other_copy_Å": "3.60", "mean_bader_charge_e": -0.01, "work_function_eV": 4.02, "largest_move_of_a_slab_atom_Å": 0.09, "structure_Å": "C 0.19 1.91 5.67; C -1.09 1.60 5.44; C -1.79 1.28 4.15; C -2.20 2.54 3.37; C -1.10 3.45 2.90; C 0.23 3.24 2.80; C 1.04 2.04 3.21; C 1.35 2.00 4.71; C 3.55 6.62 5.58; C 4.82 6.94 5.32; C 5.52 7.10 3.99; C 5.93 5.76 3.36; C 4.84 4.84 2.93; C 3.51 5.04 2.82; C 2.68 6.25 3.16; C 2.38 6.38 4.67"}}, {"copies": 3, "per_nm²": 3.3, "each_further_copy_eV": {"rev-vdW-DF2": -0.24, "r²SCAN+rVV10": -0.53, "optB88-vdW": -0.4, "RPBE": 1.99, "range": "2.52 eV, 319% of their mean size (0.29 eV without RPBE)", "signs": "differ, but only by RPBE's"}, "mean_of_all_copies_eV": {"rev-vdW-DF2": -0.55, "r²SCAN+rVV10": -0.77, "optB88-vdW": -0.72, "RPBE": 1.02}, "in_rev-vdW-DF2": {"copies_by_their_bonds": {"C to 1 Cu (×2)": 2, "no bond to the slab": 1}, "bonds_to_the_slab_Å": {"C–Cu": "2.14 to 2.25"}, "to_the_nearest_other_copy_Å": "3.56 to 3.63", "mean_bader_charge_e": -0.09, "work_function_eV": 3.68, "largest_move_of_a_slab_atom_Å": 0.27, "structure_Å": "C 1.10 1.24 5.20; C 1.24 -0.10 5.15; C 2.27 -0.86 4.37; C 1.81 -1.18 2.91; C 1.20 0.08 2.34; C 2.02 1.21 2.26; C 1.64 2.47 2.99; C 1.96 2.26 4.51; C 7.17 4.11 5.17; C 6.14 3.25 5.09; C 6.11 1.93 4.37; C 5.70 2.09 2.88; C 6.57 3.17 2.26; C 7.97 3.11 2.36; C 8.67 4.23 3.07; C 8.56 3.93 4.60; C 2.97 7.07 6.26; C 1.70 7.44 6.04; C 0.75 6.76 5.10; C 0.79 7.29 3.64; C 2.16 7.58 3.08; C 3.28 6.87 3.27; C 3.40 5.64 4.12; C 3.71 5.93 5.61"}}, {"copies": 4, "per_nm²": 4.4, "each_further_copy_eV": {"rev-vdW-DF2": 7.85, "r²SCAN+rVV10": 7.42, "optB88-vdW": 7.9, "RPBE": 12.89, "range": "5.47 eV, 61% of their mean size (0.48 eV without RPBE)", "signs": "agree"}, "mean_of_all_copies_eV": {"rev-vdW-DF2": 1.55, "r²SCAN+rVV10": 1.28, "optB88-vdW": 1.44, "RPBE": 3.99}, "in_rev-vdW-DF2": {"copies_by_their_bonds": {"C to 1 Cu (×2)": 4}, "bonds_to_the_slab_Å": {"C–Cu": "2.17 to 2.31"}, "to_the_nearest_other_copy_Å": "2.96", "mean_bader_charge_e": -0.15, "work_function_eV": 3.71, "largest_move_of_a_slab_atom_Å": 0.34, "structure_Å": "C 10.41 3.25 5.40; C 9.50 4.03 4.81; C 9.53 5.34 4.15; C 9.52 5.06 2.60; C 10.34 3.85 2.30; C 9.76 2.62 2.58; C 10.29 1.55 3.49; C 10.22 1.80 5.07; C 6.58 5.46 5.40; C 5.67 6.24 4.81; C 5.70 7.55 4.15; C 5.69 7.27 2.60; C 6.52 6.06 2.30; C 5.93 4.83 2.58; C 6.46 3.76 3.49; C 6.39 4.00 5.07; C 2.76 7.67 5.40; C 1.85 8.44 4.81; C 1.88 9.76 4.15; C 1.87 9.48 2.60; C 2.69 8.27 2.30; C 2.10 7.04 2.58; C 2.64 5.97 3.49; C 2.57 6.21 5.07; C -1.07 9.87 5.40; C -1.98 10.65 4.81; C -1.95 11.97 4.15; C -1.96 11.69 2.60; C -1.14 10.48 2.30; C -1.72 9.25 2.58; C -1.19 8.18 3.49; C -1.26 8.42 5.07"}}], "denser_layers": "The search stopped once further copies bound over 3.5 eV more weakly than a lone one on PET-MAD. Beyond 3 in the cell further copies are unbound against cod(g) in every method, so those rows are forced packings. A real layer may saturate well before that.", "lower_structures": ["In rev-vdW-DF2, with 3 in the cell, a start in which a copy rose out of contact with the slab ended 0.48 eV a cell lower, so that layer is at best metastable.", "In rev-vdW-DF2, with 4 in the cell, a start in which a copy rose out of contact with the slab ended 5.67 eV a cell lower, so that layer is at best metastable."], "whether_the_methods_agree_on_further_copies": {"margin_eV": 0.05, "on_each_member's_sign": {"agree": 1, "disagree": 3}, "on_each_pair's_order": {"agree": 5, "disagree": 1}}, "run_times": ["a search for a fragment's layers with the learned potential PET-MAD (164 atoms): 2,765 s on 16 vCPUs (Intel Xeon).", "anneals by molecular dynamics, and relaxations with a learned potential, and not DFT, 4 runs (84 to 144 atoms): 120 to 172 s each on one shared H100.", "relaxations with a learned potential, and not DFT, 4 runs (84 to 144 atoms): 2 to 3 s each on one shared H100.", "rev-vdW-DF2 relaxation of a slab in our DFT code, 19 runs (64 to 144 atoms): 33 to 486 s each on 16 vCPUs (AMD EPYC, Intel Xeon).", "rev-vdW-DF2 single point on a slab in our DFT code, with a search for lower electronic states, 4 runs (64 to 104 atoms): 21 to 1,314 s each on 16 vCPUs (AMD EPYC, Intel Xeon).", "r²SCAN+rVV10 single point on a slab in our DFT code, with a search for lower electronic states, 3 runs (64 to 104 atoms): 200 to 349 s each on 16 vCPUs (AMD EPYC, Intel Xeon).", "optB88-vdW single point on a slab in our DFT code, with a search for lower electronic states, 3 runs (64 to 104 atoms): 82 to 159 s each on 16 vCPUs (AMD EPYC, Intel Xeon).", "RPBE single point on a slab in our DFT code, with a search for lower electronic states, 3 runs (64 to 104 atoms): 87 to 139 s each on 16 vCPUs (Intel Xeon).", "rev-vdW-DF2 single point on a slab in our DFT code, with a search for lower electronic states, 2 runs (124 to 144 atoms): 257 to 296 s each on 32 vCPUs (AMD EPYC).", "r²SCAN+rVV10 single point on a slab in our DFT code, with a search for lower electronic states, 2 runs (124 to 144 atoms): 144 to 164 s each on 32 vCPUs (AMD EPYC).", "optB88-vdW single point on a slab in our DFT code, with a search for lower electronic states, 2 runs (124 to 144 atoms): 55 to 85 s each on 32 vCPUs (AMD EPYC, Intel Xeon).", "RPBE single point on a slab in our DFT code, with a search for lower electronic states, 2 runs (124 to 144 atoms): 50 to 74 s each on 32 vCPUs (AMD EPYC, Intel Xeon)."]}